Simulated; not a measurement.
{"material": "amorphous Hf₅₃Al₄₇ oxynitride with 20% N", "nominal_atomic_percent": {"Al": 18.05, "Hf": 20.35, "N": 12.32, "O": 49.28}, "how_its_cells_were_made": "The learned potential PET-MAD-S 1.6 cooled 6 melts of about 99 atoms (starting temperature 4100 to 4500 K) at 90 to 99 K/ps, with its pressure corrected to DFT's, to 45% of their starting temperature, and then to 300 K in a few ps. VASP, in r²SCAN+rVV10 without spin, then relaxed each glass's atoms and volume at 0 K. Springs kept the hot anions from pairing. So fast a quench leaves more disorder than a real glass has, and the composition may really crystallise or unmix.", "cell": "Number 2 of 6. One cell's values scatter about the glass's.", "atoms_in_the_cell": {"Al": 18, "Hf": 20, "N": 12, "O": 49}, "structure": {"method": "A learned potential's quench, last relaxed in r²SCAN+rVV10 by our DFT code.", "cubic_cell_side_angstrom": 10.56, "positions_angstrom": {"Al": [[7.29, 0.92, 4.82], [9.58, 1.5, 2.73], [0.65, 1.17, 5.74], [7.5, 3.73, 4.94], [3.43, 7.51, 3.83], [7.23, 2.73, 2.36], [0.25, 4.27, 1.69], [6.1, 10.09, 1.72], [3.54, 3.82, 7.46], [3.46, 10.33, 5.13], [2.91, 0.84, 7.97], [8.95, 8.67, 1.96], [3.06, 10.07, 0.93], [4.48, 7.39, 1.25], [5.34, 5.16, 9.43], [5.72, 10.45, 8.96], [9.38, 9.14, 6.59], [0.12, 1.42, 8.82]], "Hf": [[2.15, 1.72, 2.43], [8.15, 6.35, 7.33], [4.92, 5.94, 5.81], [1.77, 4.49, 4.72], [3.82, 8.23, 9.0], [4.84, 2.38, 0.3], [6.63, 3.07, 7.67], [0.65, 9.61, 3.64], [7.73, 7.99, 9.98], [7.94, 4.79, 10.55], [4.68, 2.74, 4.24], [6.83, 6.12, 2.9], [9.73, 6.52, 4.2], [9.95, 3.6, 7.24], [1.0, 5.04, 9.49], [1.63, 6.89, 7.06], [3.48, 4.86, 1.67], [6.48, 8.72, 4.92], [0.41, 9.11, 9.47], [8.04, 1.36, 9.96]], "N": [[5.14, 4.72, 7.6], [5.39, 2.68, 2.25], [9.6, 0.19, 9.66], [2.83, 3.63, 3.13], [8.06, 4.25, 6.64], [4.58, 9.16, 1.38], [6.42, 3.51, 9.85], [3.15, 1.35, 0.72], [7.18, 6.12, 9.14], [6.22, 2.27, 5.63], [5.25, 7.29, 4.01], [8.26, 2.28, 3.9]], "O": [[3.97, 4.21, 10.38], [7.5, 9.29, 1.05], [1.79, 10.21, 2.13], [10.55, 10.0, 5.52], [7.91, 10.05, 5.78], [2.95, 6.24, 5.03], [1.68, 4.87, 0.83], [3.56, 1.06, 3.92], [3.04, 6.84, 2.23], [6.78, 1.06, 8.26], [6.53, 10.42, 3.46], [0.71, 3.11, 8.89], [9.72, 8.25, 0.27], [0.63, 1.18, 3.92], [9.53, 10.27, 2.61], [0.5, 5.92, 5.63], [3.59, 7.44, 7.2], [4.09, 10.21, 8.44], [0.71, 3.11, 5.7], [5.28, 5.84, 1.66], [9.92, 4.76, 0.25], [1.67, 6.95, 9.1], [1.48, 0.36, 8.81], [5.85, 4.65, 4.45], [10.11, 1.51, 7.12], [7.59, 4.37, 1.94], [0.28, 2.52, 1.85], [4.98, 9.73, 5.66], [9.08, 7.54, 5.83], [0.51, 8.54, 7.5], [0.3, 5.01, 3.26], [10.45, 7.9, 2.93], [2.15, 4.91, 7.65], [7.96, 7.82, 3.38], [2.38, 0.66, 6.27], [2.54, 8.93, 4.44], [6.03, 0.63, 0.09], [8.23, 5.27, 4.2], [8.64, 8.33, 8.18], [3.51, 3.74, 5.68], [5.96, 8.75, 9.2], [8.69, 2.92, 8.85], [2.36, 9.02, 10.24], [6.49, 7.09, 6.35], [8.31, 1.8, 1.33], [10.04, 5.52, 8.12], [7.75, 6.66, 1.06], [3.79, 2.3, 8.27], [4.47, 6.72, 10.1]]}}, "density": {"method": "The volume that VASP's r²SCAN+rVV10 gave after the learned potential's quench.", "known_error": "It was 4% from the measured density (root mean square) in 45 oxide glasses and dense films.", "g_per_cm3": 7.06}, "thermal_conductivity": {"method": "Calculated by the harmonic theory of Allen and Feldman, in r²SCAN+rVV10 without spin, by our plane-wave PAW DFT code. That relaxed the cell's atoms again at its volume, to 0.003 eV/Å, and found its force constants by perturbation theory, at 500 eV and Γ. They were interpolated to 4×4×4 wavevectors, with the long-ranged forces of the Born charges. A mode's diffusivity sums its couplings to the others by the heat flux, and we gave that sum's delta function a Gaussian's standard deviation of 1.3 meV, which is four spacings of the lower half of the modes. The modes have Bose–Einstein statistics, and the structure is frozen at every temperature. Anharmonicity, the long free paths of sound waves, any electrons' heat and a film's interfaces are left out.", "known_error": "It usually reads low, and it failed its check on films. For about 55 bulk oxide glasses at room temperature, it gave a median 0.8 of the measured value, and 0.65 to 1.1 for eight in ten. About a quarter of those were measured as diffusivities, which we multiplied by our own heat capacities. For 19 oxide and nitride films the median was 0.8 too, but that range was 0.5 to 1.6, and it predicted the changes between one laboratory's films no better than assuming none. In–Zn and In–Ga–Zn oxides read 0.45 to 0.75, and no oxide of Hf or Zr could be checked. Other temperatures are nearly unchecked, and the cold values can be much lower still, as Si₃N₄'s was at 100 K.", "cautions": ["Some of these results are doubtful; see the notes after them."], "at_300_k_w_per_m_k": 0.81, "along_x_y_and_z_at_300_k_w_per_m_k": [0.868, 0.796, 0.766], "by_temperature_w_per_m_k": {"100 K": 0.353, "150 K": 0.51, "200 K": 0.638, "250 K": 0.736, "300 K": 0.81, "400 K": 0.906, "500 K": 0.962, "600 K": 0.996}, "notes_on_the_results": {"cautions": ["In this cell, some interpolated modes away from Γ are imaginary, and are left out."]}}, "dielectric_response": {"method": "Perturbation theory in r²SCAN+rVV10 by our DFT code, on a shifted 2×2×2 mesh, with the ions' part from the harmonic modes at Γ. One soft mode can dominate that part in a cell.", "known_error": "These weren't themselves checked against measurements. In 356 oxide cells both constants were a median 2% above those of a method in VASP, whose static constant erred by about 25% against measured oxides. That one was 1.6 to 1.8 times too high for five of nine films with much La or Zr, and only 0.4 to 0.6 of the four highest measured constants, those of Nb₂O₅, SrTa₂O₆, LaLuO₃ and a bismuth borate.", "electronic_dielectric_constant": 4.19, "static_dielectric_constant": 16.4, "mean_born_charges_e": {"Al": 2.9, "Hf": 4.7, "N": -2.83, "O": -2.29}}, "run_times": ["r²SCAN+rVV10 relaxation, perturbation theory with a field and Allen–Feldman sums in our DFT code (99 atoms): 583 s on 16 vCPUs (AMD EPYC)."]}